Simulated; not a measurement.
{"formula": "Mg3ZnO4", "space_group": "P4/mmm", "property": "infrared spectrum", "method": {"name": "r²SCAN, from the harmonic vibrations at Γ and the Born charges", "program": "dft", "known_error": "In our tests of r²SCAN on 200 measured infrared and Raman lines of 41 crystals, half of the frequencies were within 1.6% and nine in ten within 7%, soft ones worst, but no intensity was compared with a measurement."}, "notes": ["By symmetry, the optical modes are 2A1g + 2Eg, seen in Raman spectra alone; and 5A2u + 5Eu, seen in infrared spectra alone.", "Only a few kinds of bond are examined in naming a mode's motion, so it may also stretch others.", "The lines are at their harmonic, transverse frequencies. Stability away from Γ wasn't calculated. Intensities are areas, averaged over directions and for a mole of the formula as it's written. A relative one has the largest as 100, and is null where symmetry forbids the line. Brackets give the direction of the field that is absorbed. Only the main shares of the kinetic energy are given.", "The remaining notes are on the crystal's structure and ground state.", "The gap in r²SCAN is typically 20 to 30% too narrow, by our tests."], "values": {"infrared_active_lines": 10, "strongest_line_cm-1": 345, "its_intensity_km_per_mol": 2039, "total_intensity_km_per_mol": 4899, "highest_polar_longitudinal_frequency_cm-1": 694, "lines": [{"frequency_cm-1": 150, "symmetry": "Eu (⊥ c)", "relative_intensity": 2, "raman_active": false, "kinetic_energy": "Zn 59%, Mg 25%, O 15%"}, {"frequency_cm-1": 208, "symmetry": "Eg", "relative_intensity": null, "raman_active": true, "kinetic_energy": "Mg 71%, O 29%"}, {"frequency_cm-1": 233, "symmetry": "A2u (∥ c)", "relative_intensity": 7, "raman_active": false, "kinetic_energy": "Zn 62%, O 24%", "motion": "stretches Zn–O"}, {"frequency_cm-1": 266, "symmetry": "Eu (⊥ c)", "relative_intensity": 3, "raman_active": false, "kinetic_energy": "Mg 75%, O 22%"}, {"frequency_cm-1": 317, "symmetry": "A1g", "relative_intensity": null, "raman_active": true, "kinetic_energy": "Mg 73%, O 27%"}, {"frequency_cm-1": 345, "symmetry": "Eu (⊥ c)", "relative_intensity": 100, "raman_active": false, "kinetic_energy": "O 76%, Mg 20%", "motion": "stretches Zn–O"}, {"frequency_cm-1": 371, "symmetry": "A2u (∥ c)", "relative_intensity": 32, "raman_active": false, "kinetic_energy": "Mg 54%, O 45%", "motion": "stretches Mg–O"}, {"frequency_cm-1": 394, "symmetry": "A2u (∥ c)", "relative_intensity": 38, "raman_active": false, "kinetic_energy": "Mg 72%, O 27%", "motion": "stretches Mg–O"}, {"frequency_cm-1": 396, "symmetry": "Eu (⊥ c)", "relative_intensity": 54, "raman_active": false, "kinetic_energy": "O 71%, Mg 28%", "motion": "stretches Mg–O"}, {"frequency_cm-1": 406, "symmetry": "Eg", "relative_intensity": null, "raman_active": true, "kinetic_energy": "O 71%, Mg 29%", "motion": "stretches Mg–O"}, {"frequency_cm-1": 432, "symmetry": "Eu (⊥ c)", "relative_intensity": 0, "raman_active": false, "kinetic_energy": "O 85%, Mg 15%", "motion": "stretches Mg–O"}, {"frequency_cm-1": 529, "symmetry": "A2u (∥ c)", "relative_intensity": 2, "raman_active": false, "kinetic_energy": "O 95%", "motion": "stretches Mg–O"}, {"frequency_cm-1": 586, "symmetry": "A2u (∥ c)", "relative_intensity": 1, "raman_active": false, "kinetic_energy": "O 78%, Mg 20%"}, {"frequency_cm-1": 623, "symmetry": "A1g", "relative_intensity": null, "raman_active": true, "kinetic_energy": "O 73%, Mg 27%"}]}, "structure": {"cell": {"a": 2.987, "c": 8.439}, "sites": [["Mg", "1a", 0, 0, 0], ["Mg", "2h", 0.5, 0.5, 0.2505], ["Zn", "1b", 0, 0, 0.5], ["O", "1c", 0.5, 0.5, 0], ["O", "1d", 0.5, 0.5, 0.5], ["O", "2g", 0, 0, 0.2476]], "relaxed_in": "r²SCAN", "starting_structure": "a calculated one from the Alexandria database"}, "ground_state": {"method": "r²SCAN", "program": "dft", "energy_above_hull_meV_per_atom": 24, "magnetic_order": "none"}, "notes_on_the_results": {"notes": ["The Born charges, as means over directions and each element's atoms, are 2.02 for Mg, 2.28 for Zn and −2.08 for O."]}, "run_times": {"this_property": ["r²SCAN DFPT Γ-point phonons, permittivity and Born charges with their ground state (8 atoms, 128 k-points, further k-points of its own for the field's response): 21 s on 4 vCPUs (AMD EPYC)."]}}